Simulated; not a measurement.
{"material": "amorphous Sn₀.₆Zr₀.₄O₂ on 4H-SiC", "family": "amorphous insulators on GaN and silicon carbide", "design": {"channel": "4H-SiC", "host": "Sn", "guest": "Zr", "share": 0.4, "nitrogen": 0}, "what": "one periodic stack of amorphous Sn₀.₆Zr₀.₄O₂ and 4H-SiC(0001), with two interfaces", "formula": "Sn20Zr13C120H24O78Si120", "method": "Quenched from the melt with the learned potential PET-MAD, and partly relaxed in r²SCAN with the channel's inner planes held. The barriers use this stack's line-up, HSE06 edges for the channel, and dielectric-dependent PBE0 edges for the vibrating glass. The channel is two mirrored halves, whose backs are capped with hydrogen and face each other across a gap.", "check_against_measurements": {"summary": "Barriers for holes were compared with 18 photoemission values from three groups, mostly of simple oxides on GaN. A change of insulator within one group's values was 0.63 eV off, against 1.03 eV for predicting no change, but among the metal oxides alone it was hardly better than predicting no change. Barriers for electrons failed the same check (1.6 eV off, no better than no change), and oxynitrides, the interface's own dipole and the other properties are unchecked.", "properties": {"barrier for holes": {"bar": "missed, with an error in a change of 0.63 eV, where 0.5 was allowed and predicting no change gives 1.03", "least_change_taken_as_resolved": "0.65 eV"}}, "failed": {"barrier for electrons": "an error in a change of 1.63 eV, against a bar of 0.50 and 1.60 for predicting no change"}}, "known_limit": "Against 12 measured cases on GaN and SiC, ten of this method's conduction edges were within about 0.8 eV, as often high as low. MgO's was about 3 eV too low, and that of an oxide of Al and Ti 1.5 eV too high. So a change in the barrier for electrons between insulators was no better than predicting none.", "caveats": ["By our own rule, a cell is partly crystallised if its cations' strongest Bragg peak is over half a perfect crystal's. Glassy ones have 0.15 to 0.4 of it, and some lie between.", "The hybrid's gaps of these glasses can miss those of real films by about 2 eV either way. Silica's is 9.9 eV against a measured 8.9 (Afanas'ev and Stesmans, 2000), and MgO's barriers on GaN are 2.3 eV for holes and 0.1 for electrons, against a measured 1.2 and 2.8 (Supardan and colleagues, 2019)."], "quench_ps": 13.8, "partly_crystallised": false, "strongest_bragg_peak_of_the_cations": 0.242, "barriers_ev": {"electrons": -1.204, "holes": 2.339}, "r2scan_gap_at_one_k_point_ev": 1.309, "largest_force_left_ev_angstrom": 0.096, "structure_from_learned_potential": {"lattice_angstrom": [[9.228, 5.328, 0.0], [-9.228, 5.328, 0.0], [0.0, 0.0, 44.848]], "sites_fractional": [["Si", 0.0022, 0.5048, 0.6112], ["Si", 0.1706, 0.8373, 0.6103], ["Si", 0.0053, 0.0038, 0.6108], ["Si", 0.1673, 0.3357, 0.6122], ["Si", 0.3377, 0.6747, 0.6125], ["Si", 0.3324, 0.1674, 0.6126], ["Si", 0.5007, 0.5042, 0.6099], ["Si", 0.6719, 0.8391, 0.6132], ["Si", 0.5032, 0.0018, 0.6086], ["Si", 0.6653, 0.336, 0.6119], ["Si", 0.8348, 0.6668, 0.6125], ["Si", 0.8364, 0.1747, 0.6139], ["C", 0.169, 0.6694, 0.5973], ["C", 0.3356, 0.0035, 0.5964], ["C", 0.1697, 0.1714, 0.597], ["C", 0.3329, 0.5043, 0.5979], ["C", 0.5046, 0.835, 0.5968], ["C", 0.4994, 0.3346, 0.5974], ["C", 0.671, 0.6717, 0.5978], ["C", 0.8369, 0.0068, 0.5988], ["C", 0.6709, 0.1724, 0.5973], ["C", 0.834, 0.5013, 0.5977], ["C", 0.0006, 0.8334, 0.5972], ["C", 0.0015, 0.3375, 0.598], ["Si", 0.1671, 0.6669, 0.5552], ["Si", 0.3334, 0.0008, 0.5548], ["Si", 0.1675, 0.1678, 0.5552], ["Si", 0.3328, 0.5007, 0.5555], ["Si", 0.5009, 0.8329, 0.5551], ["Si", 0.4995, 0.3328, 0.5553], ["Si", 0.6679, 0.6682, 0.5555], ["Si", 0.8336, 0.0015, 0.5559], ["Si", 0.6681, 0.1682, 0.5552], ["Si", 0.8333, 0.5001, 0.5553], ["Si", 0.9996, 0.8329, 0.5552], ["Si", 0.9999, 0.3336, 0.5555], ["C", 0.1667, 0.5, 0.541], ["C", 0.3333, 0.8333, 0.541], ["C", 0.1667, 1.0, 0.541], ["C", 0.3333, 0.3333, 0.541], ["C", 0.5, 0.6667, 0.541], ["C", 0.5, 0.1667, 0.541], ["C", 0.6667, 0.5, 0.541], ["C", 0.8333, 0.8333, 0.541], ["C", 0.6667, 1.0, 0.541], ["C", 0.8333, 0.3333, 0.541], ["C", 0.0, 0.6667, 0.541], ["C", 0.0, 0.1667, 0.541], ["Si", 0.1667, 0.5, 0.4988], ["Si", 0.3333, 0.8333, 0.4988], ["Si", 0.1667, 1.0, 0.4988], ["Si", 0.3333, 0.3333, 0.4988], ["Si", 0.5, 0.6667, 0.4988], ["Si", 0.5, 0.1667, 0.4988], ["Si", 0.6667, 0.5, 0.4988], ["Si", 0.8333, 0.8333, 0.4988], ["Si", 0.6667, 1.0, 0.4988], ["Si", 0.8333, 0.3333, 0.4988], ["Si", 0.0, 0.6667, 0.4988], ["Si", 0.0, 0.1667, 0.4988], ["C", 0.1667, 0.6667, 0.4847], ["C", 0.3333, 0.0, 0.4847], ["C", 0.1667, 0.1667, 0.4847], ["C", 0.3333, 0.5, 0.4847], ["C", 0.5, 0.8333, 0.4847], ["C", 0.5, 0.3333, 0.4847], ["C", 0.6667, 0.6667, 0.4847], ["C", 0.8333, 0.0, 0.4847], ["C", 0.6667, 0.1667, 0.4847], ["C", 0.8333, 0.5, 0.4847], ["C", 0.0, 0.8333, 0.4847], ["C", 0.0, 0.3333, 0.4847], ["Si", 0.1667, 0.6667, 0.4426], ["Si", 0.3333, 0.0, 0.4426], ["Si", 0.1667, 0.1667, 0.4426], ["Si", 0.3333, 0.5, 0.4426], ["Si", 0.5, 0.8333, 0.4426], ["Si", 0.5, 0.3333, 0.4426], ["Si", 0.6667, 0.6667, 0.4426], ["Si", 0.8333, 0.0, 0.4426], ["Si", 0.6667, 0.1667, 0.4426], ["Si", 0.8333, 0.5, 0.4426], ["Si", 0.0, 0.8333, 0.4426], ["Si", 0.0, 0.3333, 0.4426], ["C", 1.0, 0.5, 0.4287], ["C", 0.1667, 0.8333, 0.4287], ["C", 0.0, 0.0, 0.4287], ["C", 0.1667, 0.3333, 0.4287], ["C", 0.3333, 0.6667, 0.4287], ["C", 0.3333, 0.1667, 0.4287], ["C", 0.5, 0.5, 0.4287], ["C", 0.6667, 0.8333, 0.4287], ["C", 0.5, 1.0, 0.4287], ["C", 0.6667, 0.3333, 0.4287], ["C", 0.8333, 0.6667, 0.4287], ["C", 0.8333, 0.1667, 0.4287], ["Si", 1.0, 0.5, 0.3865], ["Si", 0.1667, 0.8333, 0.3865], ["Si", 0.0, 0.0, 0.3865], ["Si", 0.1667, 0.3333, 0.3865], ["Si", 0.3333, 0.6667, 0.3865], ["Si", 0.3333, 0.1667, 0.3865], ["Si", 0.5, 0.5, 0.3865], ["Si", 0.6667, 0.8333, 0.3865], ["Si", 0.5, 1.0, 0.3865], ["Si", 0.6667, 0.3333, 0.3865], ["Si", 0.8333, 0.6667, 0.3865], ["Si", 0.8333, 0.1667, 0.3865], ["C", 0.1667, 0.6667, 0.3724], ["C", 0.3333, 0.0, 0.3724], ["C", 0.1667, 0.1667, 0.3724], ["C", 0.3333, 0.5, 0.3724], ["C", 0.5, 0.8333, 0.3724], ["C", 0.5, 0.3333, 0.3724], ["C", 0.6667, 0.6667, 0.3724], ["C", 0.8333, 0.0, 0.3724], ["C", 0.6667, 0.1667, 0.3724], ["C", 0.8333, 0.5, 0.3724], ["C", 0.0, 0.8333, 0.3724], ["C", 0.0, 0.3333, 0.3724], ["H", 0.1667, 0.6667, 0.3486], ["H", 0.3333, 0.0, 0.3486], ["H", 0.1667, 0.1667, 0.3486], ["H", 0.3333, 0.5, 0.3486], ["H", 0.5, 0.8333, 0.3486], ["H", 0.5, 0.3333, 0.3486], ["H", 0.6667, 0.6667, 0.3486], ["H", 0.8333, 0.0, 0.3486], ["H", 0.6667, 0.1667, 0.3486], ["H", 0.8333, 0.5, 0.3486], ["H", 0.0, 0.8333, 0.3486], ["H", 0.0, 0.3333, 0.3486], ["Si", 0.9996, 0.5009, 0.9999], ["Si", 0.168, 0.8354, 0.9999], ["Si", 0.9987, 0.0012, 0.9965], ["Si", 0.1665, 0.3341, 0.0003], ["Si", 0.3319, 0.6666, 0.9992], ["Si", 0.3341, 0.1684, 0.0006], ["Si", 0.5002, 0.5037, 0.0006], ["Si", 0.6664, 0.8344, 0.9996], ["Si", 0.4998, 0.0005, 0.0003], ["Si", 0.6675, 0.3339, 0.9991], ["Si", 0.8324, 0.666, 0.9998], ["Si", 0.8328, 0.1682, 0.9998], ["C", 0.1662, 0.6675, 0.0137], ["C", 0.3328, 0.0008, 0.0147], ["C", 0.165, 0.1667, 0.0132], ["C", 0.3324, 0.5006, 0.0141], ["C", 0.4985, 0.8323, 0.0137], ["C", 0.5017, 0.3365, 0.0136], ["C", 0.667, 0.668, 0.0144], ["C", 0.8339, 0.0013, 0.0132], ["C", 0.6666, 0.1678, 0.014], ["C", 0.8338, 0.5, 0.0138], ["C", 0.0002, 0.8354, 0.0127], ["C", 0.0006, 0.335, 0.014], ["Si", 0.1666, 0.6669, 0.0559], ["Si", 0.333, 0.9999, 0.0562], ["Si", 0.1656, 0.1661, 0.0556], ["Si", 0.3332, 0.5002, 0.0561], ["Si", 0.4997, 0.833, 0.0558], ["Si", 0.5006, 0.334, 0.0559], ["Si", 0.6668, 0.667, 0.0561], ["Si", 0.8338, 0.0001, 0.0554], ["Si", 0.6667, 0.1669, 0.0559], ["Si", 0.8334, 0.4999, 0.0559], ["Si", 0.0001, 0.8343, 0.0553], ["Si", 0.0001, 0.3336, 0.056], ["C", 0.1667, 0.5, 0.0701], ["C", 0.3333, 0.8333, 0.0701], ["C", 0.1667, 1.0, 0.0701], ["C", 0.3333, 0.3333, 0.0701], ["C", 0.5, 0.6667, 0.0701], ["C", 0.5, 0.1667, 0.0701], ["C", 0.6667, 0.5, 0.0701], ["C", 0.8333, 0.8333, 0.0701], ["C", 0.6667, 1.0, 0.0701], ["C", 0.8333, 0.3333, 0.0701], ["C", 0.0, 0.6667, 0.0701], ["C", 0.0, 0.1667, 0.0701], ["Si", 0.1667, 0.5, 0.1123], ["Si", 0.3333, 0.8333, 0.1123], ["Si", 0.1667, 1.0, 0.1123], ["Si", 0.3333, 0.3333, 0.1123], ["Si", 0.5, 0.6667, 0.1123], ["Si", 0.5, 0.1667, 0.1123], ["Si", 0.6667, 0.5, 0.1123], ["Si", 0.8333, 0.8333, 0.1123], ["Si", 0.6667, 1.0, 0.1123], ["Si", 0.8333, 0.3333, 0.1123], ["Si", 0.0, 0.6667, 0.1123], ["Si", 0.0, 0.1667, 0.1123], ["C", 0.1667, 0.6667, 0.1263], ["C", 0.3333, 0.0, 0.1263], ["C", 0.1667, 0.1667, 0.1263], ["C", 0.3333, 0.5, 0.1263], ["C", 0.5, 0.8333, 0.1263], ["C", 0.5, 0.3333, 0.1263], ["C", 0.6667, 0.6667, 0.1263], ["C", 0.8333, 0.0, 0.1263], ["C", 0.6667, 0.1667, 0.1263], ["C", 0.8333, 0.5, 0.1263], ["C", 0.0, 0.8333, 0.1263], ["C", 0.0, 0.3333, 0.1263], ["Si", 0.1667, 0.6667, 0.1684], ["Si", 0.3333, 0.0, 0.1684], ["Si", 0.1667, 0.1667, 0.1684], ["Si", 0.3333, 0.5, 0.1684], ["Si", 0.5, 0.8333, 0.1684], ["Si", 0.5, 0.3333, 0.1684], ["Si", 0.6667, 0.6667, 0.1684], ["Si", 0.8333, 0.0, 0.1684], ["Si", 0.6667, 0.1667, 0.1684], ["Si", 0.8333, 0.5, 0.1684], ["Si", 0.0, 0.8333, 0.1684], ["Si", 0.0, 0.3333, 0.1684], ["C", 1.0, 0.5, 0.1823], ["C", 0.1667, 0.8333, 0.1823], ["C", 0.0, 0.0, 0.1823], ["C", 0.1667, 0.3333, 0.1823], ["C", 0.3333, 0.6667, 0.1823], ["C", 0.3333, 0.1667, 0.1823], ["C", 0.5, 0.5, 0.1823], ["C", 0.6667, 0.8333, 0.1823], ["C", 0.5, 1.0, 0.1823], ["C", 0.6667, 0.3333, 0.1823], ["C", 0.8333, 0.6667, 0.1823], ["C", 0.8333, 0.1667, 0.1823], ["Si", 1.0, 0.5, 0.2246], ["Si", 0.1667, 0.8333, 0.2246], ["Si", 0.0, 0.0, 0.2246], ["Si", 0.1667, 0.3333, 0.2246], ["Si", 0.3333, 0.6667, 0.2246], ["Si", 0.3333, 0.1667, 0.2246], ["Si", 0.5, 0.5, 0.2246], ["Si", 0.6667, 0.8333, 0.2246], ["Si", 0.5, 1.0, 0.2246], ["Si", 0.6667, 0.3333, 0.2246], ["Si", 0.8333, 0.6667, 0.2246], ["Si", 0.8333, 0.1667, 0.2246], ["C", 0.1667, 0.6667, 0.2386], ["C", 0.3333, 0.0, 0.2386], ["C", 0.1667, 0.1667, 0.2386], ["C", 0.3333, 0.5, 0.2386], ["C", 0.5, 0.8333, 0.2386], ["C", 0.5, 0.3333, 0.2386], ["C", 0.6667, 0.6667, 0.2386], ["C", 0.8333, 0.0, 0.2386], ["C", 0.6667, 0.1667, 0.2386], ["C", 0.8333, 0.5, 0.2386], ["C", 0.0, 0.8333, 0.2386], ["C", 0.0, 0.3333, 0.2386], ["H", 0.1667, 0.6667, 0.2625], ["H", 0.3333, 0.0, 0.2625], ["H", 0.1667, 0.1667, 0.2625], ["H", 0.3333, 0.5, 0.2625], ["H", 0.5, 0.8333, 0.2625], ["H", 0.5, 0.3333, 0.2625], ["H", 0.6667, 0.6667, 0.2625], ["H", 0.8333, 0.0, 0.2625], ["H", 0.6667, 0.1667, 0.2625], ["H", 0.8333, 0.5, 0.2625], ["H", 0.0, 0.8333, 0.2625], ["H", 0.0, 0.3333, 0.2625], ["O", 0.0184, 0.47, 0.7764], ["O", 0.0319, 0.0257, 0.8701], ["O", 0.5124, 0.1676, 0.9089], ["O", 0.0443, 0.9829, 0.7752], ["Sn", 0.335, 0.4993, 0.9352], ["O", 0.2638, 0.9091, 0.8572], ["Sn", 0.9918, 0.0823, 0.8116], ["Zr", 0.4484, 0.4625, 0.7918], ["O", 0.3451, 0.6928, 0.6487], ["O", 0.0017, 0.2354, 0.7156], ["O", 0.8281, 0.8045, 0.9074], ["Sn", 0.7286, 0.8831, 0.6921], ["O", 0.9764, 0.1848, 0.7735], ["O", 0.8388, 0.1963, 0.6512], ["O", 0.999, 0.6441, 0.9011], ["Zr", 0.9967, 0.0538, 0.7371], ["Sn", 0.1041, 0.4394, 0.8164], ["O", 0.1593, 0.5005, 0.9165], ["O", 0.1038, 0.7705, 0.6987], ["Zr", 0.5911, 0.1416, 0.6768], ["O", 0.4076, 0.0676, 0.7515], ["Sn", 0.3717, 0.5745, 0.7195], ["O", 0.2057, 0.8479, 0.7897], ["O", 0.2743, 0.4181, 0.8176], ["O", 0.6277, 0.6818, 0.7853], ["O", 0.4292, 0.2712, 0.8582], ["Sn", 0.9881, 0.3214, 0.9369], ["O", 0.3396, 0.8355, 0.9133], ["O", 0.1576, 0.3306, 0.6487], ["O", 0.7739, 0.5907, 0.7058], ["Sn", 0.9074, 0.5929, 0.8621], ["O", 0.316, 0.6512, 0.9626], ["O", 0.4101, 0.787, 0.7203], ["O", 0.498, 0.5207, 0.9637], ["Zr", 0.4064, 0.2577, 0.7312], ["O", 0.6577, 0.025, 0.7029], ["O", 0.9888, 0.183, 0.907], ["O", 0.6558, 0.3348, 0.6489], ["O", 0.5959, 0.4003, 0.8048], ["Sn", 0.0278, 0.354, 0.6766], ["O", 0.1759, 0.8394, 0.6468], ["O", 0.6736, 0.3373, 0.9627], ["O", 0.7088, 0.1718, 0.755], ["O", 0.3328, 0.3767, 0.9019], ["O", 0.1952, 0.1053, 0.7173], ["Sn", 0.594, 0.2693, 0.8342], ["Sn", 0.8413, 0.1665, 0.8727], ["O", 0.1807, 0.1008, 0.8228], ["Sn", 0.913, 0.3099, 0.7468], ["O", 0.9342, 0.4723, 0.831], ["Sn", 0.9321, 0.5965, 0.6822], ["Zr", 0.361, 0.0331, 0.9372], ["O", 0.8386, 0.1806, 0.9638], ["O", 0.7703, 0.8921, 0.7397], ["O", 0.5578, 0.4641, 0.7486], ["O", 0.5033, 0.5081, 0.6457], ["Zr", 0.7266, 0.667, 0.7466], ["O", 0.552, 0.6017, 0.8408], ["Sn", 0.5069, 0.4733, 0.8759], ["Sn", 0.6131, 0.7944, 0.8188], ["O", 0.6767, 0.1574, 0.8501], ["Zr", 0.1591, 0.9937, 0.6762], ["O", 0.3393, 0.1666, 0.9647], ["Sn", 0.2915, 0.7813, 0.6822], ["Sn", 0.5131, 0.8495, 0.8943], ["O", 0.1908, 0.0125, 0.9121], ["Sn", 0.3541, 0.8651, 0.8228], ["Zr", 0.1463, 0.6761, 0.9312], ["O", 0.3853, 0.3995, 0.7021], ["O", 0.8991, 0.4055, 0.7039], ["O", 0.1669, 0.3425, 0.9628], ["O", 0.8282, 0.6477, 0.6494], ["O", 0.5137, 0.0022, 0.6444], ["O", 0.5065, 0.6705, 0.9106], ["O", 0.6285, 0.5069, 0.9143], ["O", 0.992, 0.2432, 0.8387], ["O", 0.178, 0.8332, 0.9629], ["Zr", 0.5363, 0.9807, 0.7483], ["O", 0.6637, 0.8292, 0.9635], ["O", 0.4928, 0.0015, 0.9646], ["O", 0.0051, 0.5084, 0.6491], ["O", 0.5636, 0.2883, 0.702], ["O", 0.9385, 0.7284, 0.8302], ["O", 0.6786, 0.8443, 0.6494], ["O", 0.5879, 0.67, 0.7042], ["O", 0.3434, 0.5273, 0.7612], ["Zr", 0.2359, 0.0727, 0.866], ["O", 0.8229, 0.6565, 0.9638], ["O", 0.3203, 0.2532, 0.772], ["O", 0.5081, 0.8752, 0.791], ["O", 0.3765, 0.9986, 0.6908], ["O", 0.3203, 0.1521, 0.6489], ["O", 0.1956, 0.5451, 0.6967], ["O", 0.0245, 0.0012, 0.6463], ["O", 0.198, 0.654, 0.821], ["O", 0.4353, 0.0843, 0.8131], ["O", 0.4853, 0.8232, 0.8501], ["Sn", 0.6891, 0.6907, 0.9382], ["O", 0.8504, 0.3243, 0.9042], ["Zr", 0.0112, 0.6596, 0.7962], ["Zr", 0.6818, 0.3489, 0.9189], ["Zr", 0.5852, 0.4762, 0.6811], ["O", 0.7006, 0.4372, 0.8683], ["O", 0.8933, 0.6622, 0.7632], ["O", 0.9386, 0.9323, 0.6978], ["O", 0.711, 0.9987, 0.8984], ["Sn", 0.2643, 0.0557, 0.7862], ["Sn", 0.9928, 0.9964, 0.9148], ["O", 0.9982, 0.0048, 0.9605], ["O", 0.0042, 0.5015, 0.9625], ["O", 0.7984, 0.9616, 0.8293]]}, "structure_after_r2scan": {"lattice_angstrom": [[9.228, 5.328, 0.0], [-9.228, 5.328, 0.0], [0.0, 0.0, 44.848]], "sites_fractional": [["Si", 0.0002, 0.4994, 0.6109], ["Si", 0.1699, 0.8343, 0.6101], ["Si", 0.0016, 0.0013, 0.6096], ["Si", 0.1654, 0.3311, 0.6116], ["Si", 0.3354, 0.6705, 0.6126], ["Si", 0.3293, 0.1626, 0.6124], ["Si", 0.4998, 0.5002, 0.6102], ["Si", 0.6689, 0.8326, 0.6126], ["Si", 0.5015, 0.0004, 0.6093], ["Si", 0.6646, 0.333, 0.6121], ["Si", 0.8359, 0.6648, 0.6121], ["Si", 0.8328, 0.1684, 0.6127], ["C", 0.1669, 0.6658, 0.5976], ["C", 0.3345, 0.0004, 0.5965], ["C", 0.1681, 0.168, 0.5966], ["C", 0.3322, 0.5012, 0.5982], ["C", 0.5023, 0.8329, 0.5974], ["C", 0.4978, 0.3307, 0.5978], ["C", 0.6697, 0.6672, 0.5977], ["C", 0.833, 0.0017, 0.5981], ["C", 0.6686, 0.1691, 0.5974], ["C", 0.8331, 0.4981, 0.5978], ["C", 0.0007, 0.8322, 0.5971], ["C", 0.9995, 0.333, 0.5978], ["Si", 0.1668, 0.6663, 0.5551], ["Si", 0.3333, 0.0004, 0.5548], ["Si", 0.1675, 0.1673, 0.5549], ["Si", 0.3328, 0.5003, 0.5555], ["Si", 0.5004, 0.8327, 0.5552], ["Si", 0.4992, 0.332, 0.5554], ["Si", 0.6677, 0.6672, 0.5554], ["Si", 0.8328, 0.0005, 0.5554], ["Si", 0.6676, 0.1676, 0.5551], ["Si", 0.833, 0.4994, 0.5552], ["Si", 0.9998, 0.8326, 0.555], ["Si", 0.9995, 0.3329, 0.5552], ["C", 0.1667, 0.5, 0.541], ["C", 0.3333, 0.8333, 0.541], ["C", 0.1667, 1.0, 0.541], ["C", 0.3333, 0.3333, 0.541], ["C", 0.5, 0.6667, 0.541], ["C", 0.5, 0.1667, 0.541], ["C", 0.6667, 0.5, 0.541], ["C", 0.8333, 0.8333, 0.541], ["C", 0.6667, 1.0, 0.541], ["C", 0.8333, 0.3333, 0.541], ["C", 0.0, 0.6667, 0.541], ["C", 0.0, 0.1667, 0.541], ["Si", 0.1667, 0.5, 0.4988], ["Si", 0.3333, 0.8333, 0.4988], ["Si", 0.1667, 1.0, 0.4988], ["Si", 0.3333, 0.3333, 0.4988], ["Si", 0.5, 0.6667, 0.4988], ["Si", 0.5, 0.1667, 0.4988], ["Si", 0.6667, 0.5, 0.4988], ["Si", 0.8333, 0.8333, 0.4988], ["Si", 0.6667, 1.0, 0.4988], ["Si", 0.8333, 0.3333, 0.4988], ["Si", 0.0, 0.6667, 0.4988], ["Si", 0.0, 0.1667, 0.4988], ["C", 0.1667, 0.6667, 0.4847], ["C", 0.3333, 0.0, 0.4847], ["C", 0.1667, 0.1667, 0.4847], ["C", 0.3333, 0.5, 0.4847], ["C", 0.5, 0.8333, 0.4847], ["C", 0.5, 0.3333, 0.4847], ["C", 0.6667, 0.6667, 0.4847], ["C", 0.8333, 0.0, 0.4847], ["C", 0.6667, 0.1667, 0.4847], ["C", 0.8333, 0.5, 0.4847], ["C", 0.0, 0.8333, 0.4847], ["C", 0.0, 0.3333, 0.4847], ["Si", 0.1667, 0.6667, 0.4426], ["Si", 0.3333, 0.0, 0.4426], ["Si", 0.1667, 0.1667, 0.4426], ["Si", 0.3333, 0.5, 0.4426], ["Si", 0.5, 0.8333, 0.4426], ["Si", 0.5, 0.3333, 0.4426], ["Si", 0.6667, 0.6667, 0.4426], ["Si", 0.8333, 0.0, 0.4426], ["Si", 0.6667, 0.1667, 0.4426], ["Si", 0.8333, 0.5, 0.4426], ["Si", 0.0, 0.8333, 0.4426], ["Si", 0.0, 0.3333, 0.4426], ["C", 1.0, 0.5, 0.4287], ["C", 0.1667, 0.8333, 0.4287], ["C", 0.0, 0.0, 0.4287], ["C", 0.1667, 0.3333, 0.4287], ["C", 0.3333, 0.6667, 0.4287], ["C", 0.3333, 0.1667, 0.4287], ["C", 0.5, 0.5, 0.4287], ["C", 0.6667, 0.8333, 0.4287], ["C", 0.5, 1.0, 0.4287], ["C", 0.6667, 0.3333, 0.4287], ["C", 0.8333, 0.6667, 0.4287], ["C", 0.8333, 0.1667, 0.4287], ["Si", 1.0, 0.5, 0.3865], ["Si", 0.1667, 0.8333, 0.3865], ["Si", 0.0, 0.0, 0.3865], ["Si", 0.1667, 0.3333, 0.3865], ["Si", 0.3333, 0.6667, 0.3865], ["Si", 0.3333, 0.1667, 0.3865], ["Si", 0.5, 0.5, 0.3865], ["Si", 0.6667, 0.8333, 0.3865], ["Si", 0.5, 1.0, 0.3865], ["Si", 0.6667, 0.3333, 0.3865], ["Si", 0.8333, 0.6667, 0.3865], ["Si", 0.8333, 0.1667, 0.3865], ["C", 0.1667, 0.6667, 0.3724], ["C", 0.3333, 0.0, 0.3724], ["C", 0.1667, 0.1667, 0.3724], ["C", 0.3333, 0.5, 0.3724], ["C", 0.5, 0.8333, 0.3724], ["C", 0.5, 0.3333, 0.3724], ["C", 0.6667, 0.6667, 0.3724], ["C", 0.8333, 0.0, 0.3724], ["C", 0.6667, 0.1667, 0.3724], ["C", 0.8333, 0.5, 0.3724], ["C", 0.0, 0.8333, 0.3724], ["C", 0.0, 0.3333, 0.3724], ["H", 0.1667, 0.6667, 0.3486], ["H", 0.3333, 0.0, 0.3486], ["H", 0.1667, 0.1667, 0.3486], ["H", 0.3333, 0.5, 0.3486], ["H", 0.5, 0.8333, 0.3486], ["H", 0.5, 0.3333, 0.3486], ["H", 0.6667, 0.6667, 0.3486], ["H", 0.8333, 0.0, 0.3486], ["H", 0.6667, 0.1667, 0.3486], ["H", 0.8333, 0.5, 0.3486], ["H", 0.0, 0.8333, 0.3486], ["H", 0.0, 0.3333, 0.3486], ["Si", 0.9981, 0.4988, 1.0], ["Si", 0.1667, 0.8333, 0.0], ["Si", 0.9984, 0.9995, 0.9968], ["Si", 0.1651, 0.3319, 0.0004], ["Si", 0.3305, 0.6653, 0.9993], ["Si", 0.3327, 0.1668, 0.0005], ["Si", 0.4992, 0.5018, 0.0007], ["Si", 0.6657, 0.8327, 0.9994], ["Si", 0.499, 0.9986, 0.0003], ["Si", 0.6663, 0.3324, 0.9999], ["Si", 0.831, 0.664, 0.9997], ["Si", 0.8317, 0.1664, 0.9996], ["C", 0.165, 0.6658, 0.0136], ["C", 0.332, 0.9994, 0.0143], ["C", 0.1644, 0.1653, 0.0131], ["C", 0.3314, 0.4991, 0.0137], ["C", 0.498, 0.831, 0.0134], ["C", 0.5, 0.3347, 0.0135], ["C", 0.6661, 0.6664, 0.0142], ["C", 0.8332, 1.0, 0.0128], ["C", 0.6657, 0.1659, 0.0139], ["C", 0.833, 0.4988, 0.0138], ["C", 0.9991, 0.8335, 0.0125], ["C", 0.9995, 0.3332, 0.0137], ["Si", 0.1663, 0.6665, 0.056], ["Si", 0.3328, 0.9996, 0.0562], ["Si", 0.1656, 0.1658, 0.0557], ["Si", 0.333, 0.4999, 0.0561], ["Si", 0.4995, 0.8327, 0.0558], ["Si", 0.5002, 0.3337, 0.056], ["Si", 0.6667, 0.6667, 0.0561], ["Si", 0.8335, 0.9999, 0.0554], ["Si", 0.6665, 0.1664, 0.0559], ["Si", 0.8334, 0.4997, 0.056], ["Si", 0.9998, 0.8338, 0.0554], ["Si", 0.9998, 0.3332, 0.056], ["C", 0.1667, 0.5, 0.0701], ["C", 0.3333, 0.8333, 0.0701], ["C", 0.1667, 1.0, 0.0701], ["C", 0.3333, 0.3333, 0.0701], ["C", 0.5, 0.6667, 0.0701], ["C", 0.5, 0.1667, 0.0701], ["C", 0.6667, 0.5, 0.0701], ["C", 0.8333, 0.8333, 0.0701], ["C", 0.6667, 1.0, 0.0701], ["C", 0.8333, 0.3333, 0.0701], ["C", 0.0, 0.6667, 0.0701], ["C", 0.0, 0.1667, 0.0701], ["Si", 0.1667, 0.5, 0.1123], ["Si", 0.3333, 0.8333, 0.1123], ["Si", 0.1667, 1.0, 0.1123], ["Si", 0.3333, 0.3333, 0.1123], ["Si", 0.5, 0.6667, 0.1123], ["Si", 0.5, 0.1667, 0.1123], ["Si", 0.6667, 0.5, 0.1123], ["Si", 0.8333, 0.8333, 0.1123], ["Si", 0.6667, 1.0, 0.1123], ["Si", 0.8333, 0.3333, 0.1123], ["Si", 0.0, 0.6667, 0.1123], ["Si", 0.0, 0.1667, 0.1123], ["C", 0.1667, 0.6667, 0.1263], ["C", 0.3333, 0.0, 0.1263], ["C", 0.1667, 0.1667, 0.1263], ["C", 0.3333, 0.5, 0.1263], ["C", 0.5, 0.8333, 0.1263], ["C", 0.5, 0.3333, 0.1263], ["C", 0.6667, 0.6667, 0.1263], ["C", 0.8333, 0.0, 0.1263], ["C", 0.6667, 0.1667, 0.1263], ["C", 0.8333, 0.5, 0.1263], ["C", 0.0, 0.8333, 0.1263], ["C", 0.0, 0.3333, 0.1263], ["Si", 0.1667, 0.6667, 0.1684], ["Si", 0.3333, 0.0, 0.1684], ["Si", 0.1667, 0.1667, 0.1684], ["Si", 0.3333, 0.5, 0.1684], ["Si", 0.5, 0.8333, 0.1684], ["Si", 0.5, 0.3333, 0.1684], ["Si", 0.6667, 0.6667, 0.1684], ["Si", 0.8333, 0.0, 0.1684], ["Si", 0.6667, 0.1667, 0.1684], ["Si", 0.8333, 0.5, 0.1684], ["Si", 0.0, 0.8333, 0.1684], ["Si", 0.0, 0.3333, 0.1684], ["C", 1.0, 0.5, 0.1823], ["C", 0.1667, 0.8333, 0.1823], ["C", 0.0, 0.0, 0.1823], ["C", 0.1667, 0.3333, 0.1823], ["C", 0.3333, 0.6667, 0.1823], ["C", 0.3333, 0.1667, 0.1823], ["C", 0.5, 0.5, 0.1823], ["C", 0.6667, 0.8333, 0.1823], ["C", 0.5, 1.0, 0.1823], ["C", 0.6667, 0.3333, 0.1823], ["C", 0.8333, 0.6667, 0.1823], ["C", 0.8333, 0.1667, 0.1823], ["Si", 1.0, 0.5, 0.2246], ["Si", 0.1667, 0.8333, 0.2246], ["Si", 0.0, 0.0, 0.2246], ["Si", 0.1667, 0.3333, 0.2246], ["Si", 0.3333, 0.6667, 0.2246], ["Si", 0.3333, 0.1667, 0.2246], ["Si", 0.5, 0.5, 0.2246], ["Si", 0.6667, 0.8333, 0.2246], ["Si", 0.5, 1.0, 0.2246], ["Si", 0.6667, 0.3333, 0.2246], ["Si", 0.8333, 0.6667, 0.2246], ["Si", 0.8333, 0.1667, 0.2246], ["C", 0.1667, 0.6667, 0.2386], ["C", 0.3333, 0.0, 0.2386], ["C", 0.1667, 0.1667, 0.2386], ["C", 0.3333, 0.5, 0.2386], ["C", 0.5, 0.8333, 0.2386], ["C", 0.5, 0.3333, 0.2386], ["C", 0.6667, 0.6667, 0.2386], ["C", 0.8333, 0.0, 0.2386], ["C", 0.6667, 0.1667, 0.2386], ["C", 0.8333, 0.5, 0.2386], ["C", 0.0, 0.8333, 0.2386], ["C", 0.0, 0.3333, 0.2386], ["H", 0.1667, 0.6667, 0.2625], ["H", 0.3333, 0.0, 0.2625], ["H", 0.1667, 0.1667, 0.2625], ["H", 0.3333, 0.5, 0.2625], ["H", 0.5, 0.8333, 0.2625], ["H", 0.5, 0.3333, 0.2625], ["H", 0.6667, 0.6667, 0.2625], ["H", 0.8333, 0.0, 0.2625], ["H", 0.6667, 0.1667, 0.2625], ["H", 0.8333, 0.5, 0.2625], ["H", 0.0, 0.8333, 0.2625], ["H", 0.0, 0.3333, 0.2625], ["O", 0.9805, 0.4162, 0.7771], ["O", 0.0226, 0.0008, 0.8703], ["O", 0.5195, 0.1683, 0.9097], ["O", 0.0213, 0.9435, 0.7738], ["Sn", 0.3317, 0.4973, 0.936], ["O", 0.1998, 0.8293, 0.8552], ["Sn", 0.9604, 0.0385, 0.81], ["Zr", 0.4188, 0.418, 0.7913], ["O", 0.3396, 0.6834, 0.6491], ["O", 0.9907, 0.2053, 0.7146], ["O", 0.8258, 0.7993, 0.9082], ["Sn", 0.7149, 0.8375, 0.6913], ["O", 0.9425, 0.1357, 0.7715], ["O", 0.8294, 0.183, 0.6506], ["O", 0.9731, 0.6186, 0.9032], ["Zr", 0.9827, 0.0171, 0.7354], ["Sn", 0.0808, 0.3965, 0.8158], ["O", 0.1554, 0.497, 0.9163], ["O", 0.0945, 0.737, 0.6982], ["Zr", 0.6181, 0.13, 0.6781], ["O", 0.3862, 0.035, 0.7547], ["Sn", 0.3517, 0.5296, 0.7192], ["O", 0.1798, 0.8105, 0.789], ["O", 0.2429, 0.3639, 0.8169], ["O", 0.5956, 0.6375, 0.7839], ["O", 0.4043, 0.2352, 0.8608], ["Sn", 0.9877, 0.3153, 0.9367], ["O", 0.3332, 0.8306, 0.9122], ["O", 0.1527, 0.319, 0.648], ["O", 0.7561, 0.5561, 0.7043], ["Sn", 0.8991, 0.5743, 0.8627], ["O", 0.3119, 0.6491, 0.9623], ["O", 0.3956, 0.7408, 0.7211], ["O", 0.4965, 0.5166, 0.9633], ["Zr", 0.3904, 0.2161, 0.731], ["O", 0.6626, 0.9886, 0.7021], ["O", 0.9829, 0.1717, 0.9067], ["O", 0.6586, 0.3313, 0.6496], ["O", 0.5582, 0.3461, 0.804], ["Sn", 0.0185, 0.3308, 0.6759], ["O", 0.1774, 0.8383, 0.6471], ["O", 0.6706, 0.3346, 0.9633], ["O", 0.6804, 0.1396, 0.7495], ["O", 0.3244, 0.3695, 0.9034], ["O", 0.1809, 0.0678, 0.7156], ["Sn", 0.5676, 0.2353, 0.8366], ["Sn", 0.8297, 0.1544, 0.8738], ["O", 0.1486, 0.0602, 0.8222], ["Sn", 0.8888, 0.2669, 0.7453], ["O", 0.9343, 0.4486, 0.8345], ["Sn", 0.9178, 0.5713, 0.6807], ["Zr", 0.3631, 0.0335, 0.9376], ["O", 0.8365, 0.178, 0.9633], ["O", 0.7645, 0.8433, 0.7382], ["O", 0.5355, 0.4201, 0.748], ["O", 0.5033, 0.4995, 0.6461], ["Zr", 0.7064, 0.6235, 0.7468], ["O", 0.516, 0.56, 0.8394], ["Sn", 0.4904, 0.4433, 0.8761], ["Sn", 0.5809, 0.7535, 0.817], ["O", 0.6629, 0.1308, 0.8494], ["Zr", 0.1379, 0.9771, 0.6729], ["O", 0.3361, 0.164, 0.9642], ["Sn", 0.2844, 0.7569, 0.684], ["Sn", 0.5027, 0.8353, 0.8938], ["O", 0.1879, 0.9931, 0.9105], ["Sn", 0.3248, 0.8202, 0.8221], ["Zr", 0.139, 0.6718, 0.9316], ["O", 0.3647, 0.357, 0.7015], ["O", 0.8759, 0.3668, 0.7019], ["O", 0.1647, 0.3383, 0.9626], ["O", 0.841, 0.653, 0.6489], ["O", 0.5089, 0.008, 0.6454], ["O", 0.5011, 0.6642, 0.9113], ["O", 0.6268, 0.5022, 0.9126], ["O", 0.9585, 0.1993, 0.8366], ["O", 0.1763, 0.8297, 0.9627], ["Zr", 0.5058, 0.9452, 0.7429], ["O", 0.6632, 0.8257, 0.9632], ["O", 0.4907, 0.9973, 0.9643], ["O", 0.0002, 0.493, 0.6489], ["O", 0.5483, 0.2497, 0.7012], ["O", 0.9062, 0.6833, 0.8275], ["O", 0.6721, 0.8319, 0.6488], ["O", 0.568, 0.6284, 0.7041], ["O", 0.3117, 0.4765, 0.7604], ["Zr", 0.2134, 0.0218, 0.8632], ["O", 0.8209, 0.6524, 0.9636], ["O", 0.2901, 0.2112, 0.7704], ["O", 0.4824, 0.8422, 0.7904], ["O", 0.4068, 0.9661, 0.6993], ["O", 0.3095, 0.1411, 0.649], ["O", 0.182, 0.5132, 0.6965], ["O", 0.0108, 0.0019, 0.6455], ["O", 0.1896, 0.6101, 0.8134], ["O", 0.3889, 0.0401, 0.8205], ["O", 0.4641, 0.7929, 0.85], ["Sn", 0.6845, 0.684, 0.9384], ["O", 0.8469, 0.3142, 0.9033], ["Zr", 0.9919, 0.618, 0.7956], ["Zr", 0.686, 0.35, 0.9203], ["Zr", 0.564, 0.4354, 0.6803], ["O", 0.6863, 0.4164, 0.8667], ["O", 0.8717, 0.6138, 0.7625], ["O", 0.9281, 0.901, 0.6954], ["O", 0.7006, 0.9826, 0.8977], ["Sn", 0.2387, 0.0183, 0.7868], ["Sn", 0.9939, 0.9886, 0.9154], ["O", 0.0017, 0.0043, 0.9604], ["O", 0.0013, 0.4974, 0.9622], ["O", 0.7732, 0.9062, 0.8271]]}, "definitions": "The barrier for holes is the channel's valence edge less the insulator's, and that for electrons is the insulator's conduction edge less the channel's. By our own rule, the glass's valence edge passes over one filled level for every 20 anions, which in oxides usually puts it 0.2 to 0.7 eV under the highest, and with nitrogen can put it further. Its conduction edge passes over up to as many empty levels that are spread over fewer than ten atoms.", "run_times": ["r²SCAN and HSE06 on the channel's crystal (8 atoms): 8 s on 16 vCPUs (Intel Xeon).", "melt, quench and vibrations of the glass with PET-MAD, 6 runs (105 atoms): 2,007 to 2,516 s each on 4 vCPUs (AMD EPYC).", "r²SCAN relaxation of the glass in the DFT code, 6 runs (105 atoms): 172 to 466 s each on 16 vCPUs (AMD EPYC, Intel Xeon).", "levels of the glass in the DFT code, once with HSE06 and twice with dielectric-dependent PBE0, 6 runs (105 atoms): 337 to 797 s each on 16 vCPUs (AMD EPYC, Intel Xeon).", "melt and quench of the insulator on the channel with PET-MAD, 10 runs (279 atoms): 1,041 to 1,678 s each on 16 vCPUs (AMD EPYC).", "r²SCAN relaxation of the stack in the DFT code, 10 runs (375 atoms): 223 to 740 s each on 16 vCPUs (Intel Xeon)."]}